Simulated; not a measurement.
{"formula": "Ba2YF8", "space_group": "C2/m", "property": "magnetic moments under pressure", "method": {"name": "r²SCAN, from cells of slightly less and more volume with the shape and atoms relaxed, at 0 K", "program": "dft", "known_error": "In our tests of r²SCAN on three strongly magnetic metals, the net moment's fall with pressure was within 12% of the measured one in two of them, but three times too small in YFe₂, and in 29 crystals whose d ln m/d ln V was 1 or more, another meta-GGA found no magnetic order in half, and typically differed by a factor of two in the rest."}, "notes": ["The remaining notes are on the crystal's structure and ground state.", "r²SCAN can give a metal moments that are too large, or that the real one lacks, and can choose the wrong order."], "caution": "Some of these results are doubtful; see the notes after them.", "structure": {"cell": {"a": 14.59, "b": 4.278, "c": 5.847, "beta": 113.98}, "sites": [["Ba", "4i", 0.3325, 0, 0.3206], ["Y", "2a", 0, 0, 0], ["F", "4i", 0.1089, 0, 0.3928], ["F", "4i", 0.1387, 0, 0.9333], ["F", "4i", 0.287, 0, 0.7319], ["F", "4i", 0.4942, 0, 0.2053]], "relaxed_in": "r²SCAN", "starting_structure": "a calculated one from the Alexandria database"}, "values": {"log_moment_slope_with_log_volume": null, "hydrostatic_bulk_modulus_GPa": null}, "ground_state": {"method": "r²SCAN", "program": "dft", "energy_above_hull_meV_per_atom": 94, "magnetic_order": "ferromagnetic", "kind_of_order_is_decided_in_this_method": false}, "notes_on_the_results": {"notes": ["Under pressure the structure rearranges, with atoms moving by up to 0.13 Å, so the numbers that follow may be far off, and don't count as results. With 2% less and more volume (steps of 0.02 in ln V), and the shape and atoms relaxed, in the same magnetic order, the pressure changes by +0.54 and −1.01 GPa, which is a bulk modulus of 38.7 GPa. Each 1% of volume changes a by 0.68%, b by −0.13% and c by 0.28%, and the angles too. The integral of the spin density's size, which is 0.10 μB per atom, changes by −0.32% when squeezed and by +0.21% when stretched, so d ln m/d ln V is 0.13. The net moment doesn't change.", "Its elastic constants didn't settle whether the structure is mechanically stable, and these results are for it with its symmetry kept.", "The remaining notes are on the crystal's structure and ground state.", "The magnetic order is undecided, since the lowest states are too close to rank with confidence.", "The ground state's Fermi level lies about 0.2 eV below a gap of about 8.0 eV, with 1 hole between them for every 11 atoms. The crystal's carriers and moments are those of holes in its anions' p bands. A functional without exact exchange spreads such holes too far, and so can a hybrid on the same symmetric structure. A real crystal would probably trap them, on single anions or in bonds between two, and not be a magnetic metal."]}, "run_times": {"this_property": ["r²SCAN relaxation in a fixed cell, 9 runs (11 atoms, 540 k-points, spin-polarised): from 28 s (2 steps) to 87 s (4 steps) on 16 vCPUs (Intel Xeon), summing to 8.9 min."]}}